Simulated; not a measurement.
{"formula": "Zr3Ge", "space_group": "P4_2/n", "property": "lattice thermal conductivity", "of": {"temperature_K": 600}, "method": {"name": "the phonons' Boltzmann equation with three-phonon, four-phonon and isotope scattering but none by electrons, and wave-like tunnelling between branches, on forces from r²SCAN", "program": "The DFT code, phono3py 4.13 and FourPhonon 1.3, with our own scripts for the force constants", "known_error": "In our test on six metals, against the lattice's part in published calculations that have the electrons' scattering, three came within 15% and three were about 2 to 4 times too high, and four carbides and nitrides that we checked for their high values were 4 to 9 times too high."}, "notes": ["The conductivity is a mean over directions, for the perfect lattice as it is at 0 K, whether or not that survives to this temperature.", "The force constants were fitted to the forces in 46 randomly displaced supercells, without the long-range forces of Born charges, which need a gap.", "In r²SCAN the crystal has no gap, or one of under 0.1 eV. Heat that electrons carry, which is most of a good metal's, is left out, and so is their scattering of phonons. In our test, InAs, InSb and black phosphorus, whose calculated gaps are under 0.1 eV, came within 13% of their measured conductivities. Cu, TiC and θ-TaN came within 15% of the lattice's part in published calculations that have that scattering, but W was 4 times as high. Al was about 2 to 3.5 times as high as published even without it. TiN, HfN, TaC and NbC, which were checked for their high values, were 4 to 9 times as high as published lattice parts.", "The strongest bonds set the cubic forces' share, which says little of a loosely held atom.", "The carriers' medians are weighted by the heat that each mode carries, and that of the free path needn't be the product of the other two. These medians follow whichever modes still carry the heat, so more scattering can raise them.", "Branches are counted from the lowest at each wavevector.", "The phonons' mesh has 225 wavevectors, and a listed mode's share of the heat is that of all its equivalent wavevectors together. The modes nearest Γ also stand for the longer waves that the mesh misses, so their shares, and those of the lowest frequencies, depend on the mesh.", "Tunnelling between branches is in the conductivity, and is left out of the shares of the heat and of the medians.", "The grains' walls are taken to scatter every phonon. The values by axis within one grain have the bulk crystal's tunnelling.", "An element's sites are numbered in the order in which the structure lists them.", "The heat capacity and the diffusivity too are the vibrations' alone.", "The supercells' electrons are smeared by 0.2 eV, which weakens any anomaly that comes from the Fermi surface.", "Wavevectors q are in the reciprocal axes of the conventional cell."], "caution": "Some of these results are doubtful; see the notes after them.", "structure": {"origin_choice": 2, "cell": {"a": 11.108, "c": 5.475}, "sites": [["Zr", "8g", 0.0342, 0.5701, 0.2425], ["Zr", "8g", 0.1106, 0.2229, 0.0287], ["Zr", "8g", 0.1434, 0.6682, 0.7174], ["Ge", "8g", 0.0454, 0.2083, 0.5371]], "relaxed_in": "r²SCAN", "starting_structure": "a calculated one from the Materials Project"}, "values": {"conductivity_W_per_m_K": 2.3, "conductivity_by_axis_W_per_m_K": {"a": 2.2, "b": 2.2, "c": 2.5}, "isotopically_pure_conductivity_W_per_m_K": 2.3, "conductivity_in_100_nm_grains_W_per_m_K": 1.8, "conductivity_by_axis_within_one_100_nm_grain_W_per_m_K": {"a": 1.7, "b": 1.7, "c": 2.1}, "frequency_below_which_heat_is_carried_in_100_nm_grains_cm-1": {"50%": 62, "90%": 147}, "percent_of_heat_by_the_lowest_three_branches_in_100_nm_grains": 52, "lattice_thermal_diffusivity_mm2_per_s": 1.2, "isochoric_heat_capacity_MJ_per_m3_K": 1.94, "heat_carriers": {"median_free_path_nm": 22, "median_speed_km_per_s": 2.7, "median_lifetime_ps": 7.4, "percent_of_heat_capacity_that_carries_half_the_heat": 0.7}, "frequency_below_which_heat_is_carried_cm-1": {"50%": 51, "90%": 136}, "percent_of_heat_by_frequency_cm-1": {"0 to 20": 7, "20 to 40": 27, "40 to 60": 25, "60 to 80": 17, "80 to 100": 7, "100 to 120": 4, "120 to 140": 4, "140 to 160": 4, "160 to 180": 3, "over 180": 3}, "percent_of_heat_by_branch": {"1": 18, "2": 20, "3": 25, "4": 4, "5": 6, "6": 4, "7 to 96": 25}, "modes_that_carry_the_most_heat": [{"branch": 3, "at": "q = (1/5, 0, 0)", "equivalent_wavevectors": 4, "frequency_cm-1": 31, "speed_km_per_s": 5.2, "lifetime_ps": 30, "percent_of_heat": 7.7}, {"branch": 3, "at": "q = (1/5, 0, 1/9)", "equivalent_wavevectors": 8, "frequency_cm-1": 47, "speed_km_per_s": 4.9, "lifetime_ps": 11, "percent_of_heat": 4.9}, {"branch": 3, "at": "q = (1/5, 1/5, 0)", "equivalent_wavevectors": 4, "frequency_cm-1": 45, "speed_km_per_s": 5.1, "lifetime_ps": 14, "percent_of_heat": 3.1}, {"branch": 2, "at": "q = (1/5, 0, 0)", "equivalent_wavevectors": 4, "frequency_cm-1": 18, "speed_km_per_s": 3.0, "lifetime_ps": 35, "percent_of_heat": 3.0}, {"branch": 3, "at": "q = (0, 0, 1/9)", "equivalent_wavevectors": 2, "frequency_cm-1": 36, "speed_km_per_s": 5.2, "lifetime_ps": 18, "percent_of_heat": 2.8}, {"branch": 3, "at": "q = (1/5, 1/5, 1/9)", "equivalent_wavevectors": 8, "frequency_cm-1": 56, "speed_km_per_s": 4.7, "lifetime_ps": 8.0, "percent_of_heat": 2.8}, {"branch": 2, "at": "q = (1/5, 0, 1/9)", "equivalent_wavevectors": 8, "frequency_cm-1": 27, "speed_km_per_s": 2.9, "lifetime_ps": 16, "percent_of_heat": 2.5}, {"branch": 1, "at": "q = (1/5, 0, 1/9)", "equivalent_wavevectors": 8, "frequency_cm-1": 26, "speed_km_per_s": 2.8, "lifetime_ps": 17, "percent_of_heat": 2.5}], "heat_capacity_weighted_anharmonic_linewidth_percent_of_frequency": 1.3, "cubic_forces_at_classical_thermal_displacements_percent_of_harmonic": 20, "four_phonon_percent_of_heat_carrying_phonons_scattering": 8, "tunnelling_percent_of_conductivity": 15}, "ground_state": {"method": "r²SCAN", "program": "dft", "energy_above_hull_meV_per_atom": 8, "magnetic_order": "none"}, "notes_on_the_results": {"notes": ["Its phonons live so long that scattering by electrons, which is left out, may well dominate. So the conductivity may be several times too high, and fall too fast with temperature.", "The conductivity would be 9% higher without four-phonon scattering, and 1% lower in the relaxation-time approximation.", "Our own correction for the longest sound waves, which phono3py's mesh samples poorly, gives 13% of the conductivity.", "Tunnelling isn't calculated again for the mean values without four-phonon scattering, with one isotope of each element and in grains, but is held at 0.35 W/(m K).", "By the fitted force constants, the lowest optical mode at Γ is 65 cm⁻¹, moving the atoms mostly perpendicular to c, with 89% of its kinetic energy on Zr (54% on Zr1 and 27% on Zr3) and 11% on Ge; and the lowest mode of the waves that double the cell, at X, is 40 cm⁻¹, moving the atoms mostly along c, with 80% of its kinetic energy on Zr (29% on Zr3 and 27% on Zr1) and 20% on Ge.", "A separate calculation of its harmonic spectrum, by frozen waves, found no imaginary mode at its own wavevectors."]}, "run_times": {"this_property": ["Drawing of randomly displaced supercells: 2 s on 4 vCPUs (Intel Xeon).", "r²SCAN single point, 50 runs: from 48 s (96 atoms, 2×2×2 k-mesh) to 7.8 min (160 atoms, 18 k-points) on 16 vCPUs, summing to 2.5 h.", "phono3py and FourPhonon, phonon Boltzmann transport with three-phonon scattering and randomly sampled four-phonon processes, after a fit of force constants to given forces (32 atoms, 225 three-phonon q-points): 7.0 min on 16 vCPUs (Intel Xeon).", "Together these used 42 vCPU-hours."]}}